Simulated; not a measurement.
{"formula": "Sc6GeP2Se3", "space_group": "C2/m", "property": "relaxed structure and formation energy", "method": {"name": "r²SCAN", "program": "dft", "known_error": "On compounds other than oxides and halides in our tests, it missed measured formation enthalpies by 0.06 eV per atom and volumes by 1.6% on average. Its competing phases and elements may have used any of our builds. Put on one zero, their energies agreed within 0.13 meV per atom in nine of ten, but about one magnetic run in fifty ended in another state."}, "notes": ["A learned potential took the relaxation's first steps, and DFT finished it. No distortion of lower symmetry was looked for, except any that an order of spins or orbitals brings, so the crystal may be unstable against one.", "The hull is built from a list of measured and predicted phases of these elements, in the same method. Most of those were relaxed by a learned potential and then loosely by DFT, which in a few left the potential's cell as it was.", "In our tests the cohesive energies of 22 transition metals missed by 0.4 eV per atom on average, and a compound carries its elements' errors in proportion.", "The states at the Fermi level are averaged over about 0.1 eV.", "A label such as Sc1 counts that element's sites, in the structure's order.", "The formation energy is relative to hcp Sc (ferromagnetic in r²SCAN, unlike the real metal; the moments lower that metal by about 40 meV per Sc atom), diamond Ge, black P (measured enthalpies usually start from red P or else from white P, which lies higher) and trigonal Se.", "Our list of phases has no other structure of this formula, so none was compared."], "values": {"formation_energy_eV_per_atom": -1.712, "energy_above_hull_meV_per_atom": 5, "cohesive_energy_eV_per_atom": 5.24, "band_gap_eV": 0.0, "states_at_fermi_level_per_eV_per_atom": 0.34, "unenhanced_sommerfeld_coefficient_mJ_per_K2_per_mol_of_atoms": 0.8, "density_g_per_cm3": 4.43, "volume_Å3_per_atom": 20.01, "magnetic_order": "none", "dimensions_of_bonding": 3, "is_polar": false, "nearest_neighbours_Å": {"Sc–P": 2.62, "Sc–Ge": 2.66, "Sc–Se": 2.76}, "neighbours": {"Sc1": "2 P at 2.64 Å, 1 Ge at 2.66 Å, 3 Se (1 at 2.76 and 2 at 2.81 Å) and 3 Sc (1 at 3.63 and 2 at 3.67 Å)", "Sc2": "3 P (1 at 2.62 and 2 at 2.63 Å), 3 Se (2 at 2.80 and 1 at 2.81 Å) and 3 Sc (2 at 3.61 and 1 at 3.63 Å) [ScP₃Se₃ octahedron, angles 86 to 93°]", "Sc3": "1 P at 2.65 Å, 2 Ge at 2.67 Å and 3 Se (2 at 2.77 and 1 at 2.80 Å) [ScPSe₃, with angles of 87, 91 and 177°]", "Ge": "6 Sc (2 at 2.66 and 4 at 2.67 Å) [octahedron]", "P": "6 Sc at 2.62 to 2.65 Å", "Se1 and Se2": "6 Sc at 2.76 to 2.81 Å"}, "shortest_distances_of_other_pairs_Å": {"Ge–Ge": 3.82}, "lowest_mixture_of_other_formulas": [{"formula": "Sc4GePSe2", "space_group": "P2/m", "share_of_atoms": 0.667, "formation_energy_eV_per_atom": -1.644, "structure_is_from": "Alexandria"}, {"formula": "Sc2PSe", "space_group": "P6_3/mmc", "share_of_atoms": 0.333, "formation_energy_eV_per_atom": -1.861, "structure_is_by_analogy": true}], "energy_above_that_mixture_meV_per_atom": 5}, "structure": {"cell": {"a": 16.784, "b": 3.82, "c": 7.72, "beta": 104.01}, "sites": [["Sc", "4i", 0.1635, 0, 0.0969], ["Sc", "4i", 0.1723, 0, 0.571], ["Sc", "4i", 0.4955, 0, 0.7568], ["Ge", "2a", 0, 0, 0], ["P", "4i", 0.3329, 0, 0.6655], ["Se", "2c", 0, 0, 0.5], ["Se", "4i", 0.3329, 0, 0.1676]], "relaxed_in": "r²SCAN", "before_relaxation": {"source": "a calculated one from the Alexandria database", "space_group": "C2/m", "cell": {"a": 16.817, "b": 3.825, "c": 7.739, "beta": 104.1}, "sites": [["Sc", "4i", 0.1642, 0, 0.0983], ["Sc", "4i", 0.1727, 0, 0.5704], ["Sc", "4i", 0.4952, 0, 0.7554], ["Ge", "2a", 0, 0, 0], ["P", "4i", 0.333, 0, 0.6655], ["Se", "2c", 0, 0, 0.5], ["Se", "4i", 0.3333, 0, 0.1676]]}}, "notes_on_the_results": {"notes": ["Through its 2 P and 3 Se, Sc1 shares edges with 8 Sc, and corners with 9 Sc (Sc–P/Se–Sc 87 to 179°). Through its 3 P and 3 Se, Sc2 shares edges with 12 Sc, and corners with 6 Sc (Sc–P/Se–Sc 179 to 180°). Through its 1 P and 3 Se, Sc3 shares edges with 5 Sc, and corners with 10 Sc (Sc–P/Se–Sc 87 to 180°). That count leaves out Ge.", "No lower state came from starting with parallel spins."]}, "run_times": {"relaxation_and_ground_state": ["The learned potential PET-MAD, first guess at the structure, which DFT may not use (12 atoms): 14 s on 4 vCPUs (AMD EPYC).", "r²SCAN single point, 2 runs (12 atoms): 15 s (135 k-points, light settings) and 18 s (36 k-points, spin-polarised) on 4 vCPUs (AMD EPYC).", "r²SCAN single point, 3 runs (12 atoms): from 8 s (135 k-points, spin-polarised, light settings) to 13 s (450 k-points) on 16 vCPUs (AMD EPYC), summing to 29 s.", "r²SCAN relaxation (12 atoms, 160 k-points, 5 steps): 13 s on 16 vCPUs (AMD EPYC).", "r²SCAN single point with band energies (12 atoms, 200 k-points, bands at 282 k-points): 15 s on 16 vCPUs (AMD EPYC).", "Together these used 18 vCPU-minutes."]}}